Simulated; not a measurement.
{"formula": "MgGeO3", "space_group": "R-3", "property": "lattice thermal conductivity", "of": {"temperature_K": 300}, "method": {"name": "the phonons' Boltzmann equation with three-phonon, four-phonon and isotope scattering, and wave-like tunnelling between branches, on forces from r²SCAN", "program": "The DFT code, phono3py 4.13 and FourPhonon 1.3, with our own scripts for the force constants", "known_error": "In our test of r²SCAN near 300 K on 44 crystals that are bonded in three dimensions, it lay typically 13% above single crystals' measured values and 50% above polycrystals', and one in ten was off by a factor of 2."}, "notes": ["The crystal is taken as perfectly ordered, and any mixing of its elements on one kind of site, as in a solid solution, would usually lower the conductivity, and greatly if their masses differ widely.", "The conductivity is a mean over directions, for the perfect lattice as it is at 0 K, whether or not that survives to this temperature.", "The force constants were fitted to the forces in 142 randomly displaced supercells, with Born charges found by perturbation theory with r²SCAN.", "The strongest bonds set the cubic forces' share, which says little of a loosely held atom.", "The carriers' medians are weighted by the heat that each mode carries, and that of the free path needn't be the product of the other two. These medians follow whichever modes still carry the heat, so more scattering can raise them.", "Branches are counted from the lowest at each wavevector.", "The phonons' mesh has 1,089 wavevectors, and a listed mode's share of the heat is that of all its equivalent wavevectors together. The modes nearest Γ also stand for the longer waves that the mesh misses, so their shares, and those of the lowest frequencies, depend on the mesh.", "Tunnelling between branches is in the conductivity, and is left out of the shares of the heat and of the medians. Tunnelling isn't calculated again for any figure in grains, with one isotope or without four-phonon scattering.", "The grains' walls are taken to scatter every phonon.", "Wavevectors q are in the reciprocal axes of the conventional cell.", "The remaining notes are on the crystal's structure and ground state.", "The measured crystal that matches it was made under high pressure, and may be only metastable at normal pressure.", "A real form can lie above another if it is made at high pressure or temperature. DFT can also misrank two forms, as r²SCAN puts rutile above anatase, and hcp Co above bcc.", "The gap in r²SCAN is typically 20 to 30% too narrow, by our tests."], "caution": "The crystal's structure or ground state is in some doubt; see the notes after the results.", "values": {"conductivity_W_per_m_K": 17, "conductivity_by_axis_W_per_m_K": {"a": 18, "b": 18, "c": 14}, "isotopically_pure_conductivity_W_per_m_K": 17, "conductivity_in_100_nm_grains_W_per_m_K": 9.5, "lattice_thermal_diffusivity_mm2_per_s": 5.6, "isochoric_heat_capacity_MJ_per_m3_K": 3.01, "heat_carriers": {"median_free_path_nm": 68, "median_speed_km_per_s": 4.5, "median_lifetime_ps": 13, "percent_of_heat_capacity_that_carries_half_the_heat": 0.71}, "frequency_below_which_heat_is_carried_cm-1": {"50%": 93, "90%": 277}, "percent_of_heat_by_frequency_cm-1": {"0 to 50": 9, "50 to 100": 44, "100 to 150": 23, "150 to 200": 8, "200 to 250": 3, "250 to 300": 4, "300 to 350": 3, "over 350": 4}, "percent_of_heat_by_branch": {"1": 21, "2": 34, "3": 29, "4": 1, "5": 1, "6": 2, "7 to 30": 11}, "modes_that_carry_the_most_heat": [{"branch": 3, "at": "q = (1/11, 0, 0)", "equivalent_wavevectors": 6, "frequency_cm-1": 62, "speed_km_per_s": 8.6, "lifetime_ps": 55, "percent_of_heat": 9.4}, {"branch": 2, "at": "q = (1/11, 0, 1/3)", "equivalent_wavevectors": 6, "frequency_cm-1": 54, "speed_km_per_s": 5.0, "lifetime_ps": 78, "percent_of_heat": 4.4}, {"branch": 2, "at": "q = (1/11, 0, 0)", "equivalent_wavevectors": 6, "frequency_cm-1": 36, "speed_km_per_s": 5.1, "lifetime_ps": 67, "percent_of_heat": 4.1}, {"branch": 3, "at": "q = (0, 0, 1/3)", "equivalent_wavevectors": 2, "frequency_cm-1": 64, "speed_km_per_s": 7.7, "lifetime_ps": 54, "percent_of_heat": 3.3}, {"branch": 2, "at": "q = (0, 1/11, 1/3)", "equivalent_wavevectors": 6, "frequency_cm-1": 54, "speed_km_per_s": 4.9, "lifetime_ps": 57, "percent_of_heat": 3.1}, {"branch": 1, "at": "q = (1/11, 0, 0)", "equivalent_wavevectors": 6, "frequency_cm-1": 29, "speed_km_per_s": 4.1, "lifetime_ps": 68, "percent_of_heat": 2.7}, {"branch": 1, "at": "q = (0, 1/11, 1/3)", "equivalent_wavevectors": 6, "frequency_cm-1": 51, "speed_km_per_s": 5.1, "lifetime_ps": 39, "percent_of_heat": 2.3}, {"branch": 3, "at": "q = (1/11, 0, 1/3)", "equivalent_wavevectors": 6, "frequency_cm-1": 84, "speed_km_per_s": 7.6, "lifetime_ps": 15, "percent_of_heat": 1.9}], "heat_capacity_weighted_anharmonic_linewidth_percent_of_frequency": 1.2, "cubic_forces_at_classical_thermal_displacements_percent_of_harmonic": 12, "four_phonon_percent_of_heat_carrying_phonons_scattering": 3, "tunnelling_percent_of_conductivity": 2}, "structure": {"cell": {"a": 4.943, "c": 13.749}, "sites": [["Mg", "6c", 0, 0, 0.1415], ["Ge", "6c", 0, 0, 0.3463], ["O", "18f", 0.0175, 0.3759, 0.9227]], "relaxed_in": "r²SCAN", "starting_structure": "a measured one from the Crystallography Open Database"}, "ground_state": {"method": "r²SCAN", "program": "dft", "energy_above_hull_meV_per_atom": 9, "magnetic_order": "none"}, "notes_on_the_results": {"notes": ["The conductivity would be 3% higher without four-phonon scattering, and unchanged in the relaxation-time approximation.", "Our own correction for the longest sound waves, which phono3py's mesh samples poorly, gives 14% of the conductivity.", "A separate calculation of its harmonic spectrum, by frozen waves, found no imaginary mode at its own wavevectors.", "The remaining notes are on the crystal's structure and ground state.", "The crystal lies 9 meV per atom above another structure of this formula, a measured one (COD 9000963) in space group C2/c."]}, "run_times": {"this_property": ["Drawing of randomly displaced supercells: 2 s on 4 vCPUs (AMD EPYC).", "r²SCAN single point, 124 runs: from 8 s (30 atoms, 12 k-points) to 22 s (50 atoms, 9 k-points) on 4 vCPUs (AMD EPYC), summing to 31 min.", "r²SCAN single point, 22 runs (50 atoms, 12 k-points): 7 to 12 s each on 16 vCPUs, summing to 3.2 min.", "r²SCAN DFPT permittivity and Born charges with their ground state (10 atoms, 100 k-points, 100-point k-mesh for the density and further k-points of its own for the field's response): 8 s on 16 vCPUs (AMD EPYC).", "phono3py and FourPhonon, phonon Boltzmann transport with three-phonon scattering and randomly sampled four-phonon processes, after a fit of force constants to given forces (10 atoms, 1,089 three-phonon q-points): 6.0 min on 16 vCPUs (AMD EPYC).", "Together these used 4.5 vCPU-hours."]}}